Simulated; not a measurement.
{"formula": "Ba2Pt6AlP", "space_group": "R-3m", "property": "Bader charges", "method": {"name": "r²SCAN, with Bader's analysis of the density", "program": "our DFT code", "known_error": "In our tests on over 100 crystals, our DFT code's and VASP's mean charges of an element differed by 0.01 e in the median, and by about 0.3 e at most, in perchlorates, where our DFT code's match a calculation with all the electrons."}, "notes": ["A Bader charge is not an oxidation state: in a salt it's usually smaller, and in an alloy it also counts how the atoms share the space.", "Our own script averages the atoms' charges, and gives any maximum of the density on a bond between two like atoms of a non-metal or metalloid to those atoms.", "Electrons between the atoms, as in an electride, count as an atom's unless the density has a maximum there.", "The values leave out spin–orbit coupling."], "values": {"mean_charges_e": {"Ba": 1.38, "Pt": -0.81, "Al": 2.08, "P": 0.02}, "mean_basin_volumes_Å3": {"Ba": 25.0, "Pt": 23.6, "Al": 6.0, "P": 13.5}}, "structure": {"cell": {"a": 6.545, "c": 17.048}, "sites": [["Ba", "6c", 0, 0, 0.2907], ["Pt", "18h", 0.1378, 0.8622, 0.1169], ["Al", "3a", 0, 0, 0], ["P", "3b", 0, 0, 0.5]], "relaxed_in": "r²SCAN", "starting_structure": "a calculated one from the Alexandria database"}, "ground_state": {"method": "r²SCAN", "program": "our DFT code", "energy_above_hull_meV_per_atom": 36, "magnetic_order": "none"}, "notes_on_the_results": {"notes": ["The remaining notes are on the crystal's structure and ground state.", "Spin–orbit coupling takes the ground state's density of states at the Fermi level from 0.31 to 0.40 per eV per atom."]}, "run_times": {"this_property": ["Our DFT code, r²SCAN single point with Bader charges (10 atoms, 432 k-points): 28 s on 4 vCPUs (AMD EPYC)."]}}